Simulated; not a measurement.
{"material": "amorphous SiO₂/largely crystalline HfO₂ with an oxide layer of 50% Dy and 50% Nb", "family": "dipole layers between amorphous silica and largely crystalline hafnia", "design": {"dopant": "Dy", "codopant": "Nb", "share": 50}, "added_cations_1e14_per_cm2": {"Dy": 3.63, "Nb": 3.63}, "method": "Learned potentials made this structure. NEP89 quenched the two films, and PET-MAD relaxed them, and then, with every mass set to 25 u, melted the middle of the stack at 5000 K, held it at 3200 K for 4.5 ps, cooled it to 1400 K in 9 ps and then to 100 K, and relaxed it. r²SCAN in our DFT code at 500 eV (PAW, Γ point, dipole correction) then relaxed it for up to 12 steps, towards 0.12 eV/Å. Atoms tagged 0 stayed where the potentials put them, and those tagged 2 moved as one body. The undoped stacks' and crystalline oxides' values were calculated beforehand in our DFT code, with the same PAW files. A threshold shift is the vacuum step of a blank, which is the same stack with a layer of HfO₂, less this stack's. The learned potential is poor for open 4f shells, so it melted Y in place of Dy, and only the DFT relaxation tells the two apart. There Dy is trivalent, with its 4f electrons held in the core, so their levels are left out of the gap.", "check_against_measurements": "This method missed its check: for six elements, differences between mean shifts were 0.32 V off, where 0.25 was allowed and predicting no change gives 0.44. That supports a large change's direction, and not its size. The other quantities are unchecked. Measured with Dy alone, in other stacks: about −0.25 V from a 1 nm cap, of which an unknown share reached the interface (Van Elshocht et al., Journal of Vacuum Science and Technology B 27, 209, 2009). No measured shift was compared for Nb.", "limits": "There is no silicon channel, gate metal or fixed charge, and the layer was put at the interface by hand. The potentials have no explicit long-range electrostatics. PET-MAD's energies favour large dipoles more than r²SCAN's do, so it probably exaggerates differences between layers. The slab's free faces can set its gap. The melt's height is fixed by an assumed volume for each oxide, which the added thickness mostly repeats.", "note": "This is one small glass. Its step scatters from glass to glass by 0.6 to 1.2 V, depending on the layer, so only the mean of many is a prediction. A state's shares are as our DFT code divides it among the atoms, and another division would give other shares.", "caution": "Some of these results are doubtful; see the notes after them.", "zero_of_the_shifts": "The blank only adds HfO₂ to HfO₂, which should shift nothing, yet its vacuum step lies 0.26 ± 0.05 V from that of the stack with no layer, for an unknown cause. So the zero of these shifts is unsure by about that much, and those from the blank were mostly more negative than the measured ones.", "threshold_shift_of_all_cells_V": {"mean": -0.308, "standard_error": 0.074, "cells": 126, "mean_from_the_stack_with_no_layer": -0.041}, "r2SCAN": {"vacuum_step_hafnia_less_silica_eV": -1.931, "slab_gap_eV": 3.289, "highest_filled_state_shares": {"Si": 0.02, "O": 0.94, "Hf": 0.02, "Dy": 0.01, "Nb": 0.0}, "lowest_empty_state_shares": {"Si": 0.0, "O": 0.34, "Hf": 0.04, "Dy": 0.01, "Nb": 0.61}, "threshold_shift_V": 0.539, "largest_force_left_eV_per_angstrom": 0.089, "dopants": {"Dy": {"effective_coordination_number": 4.86, "oxygen_bond_angstrom": 2.244, "share_of_its_oxygens_on_Si": 0.3, "share_of_its_oxygens_on_Hf": 0.6}, "Nb": {"effective_coordination_number": 5.46, "oxygen_bond_angstrom": 1.962, "share_of_its_oxygens_on_Si": 0.05, "share_of_its_oxygens_on_Hf": 0.79}}, "Si_O_Si_bridges": 45, "oxygens_on_one_Si": 7, "O_O_bonds": 0}, "structure_from_the_learned_potentials": {"cell_angstrom": [10.5, 10.5, 29.0], "elements": "Si O O O O O O O O O Si Si O Si O O O O O Si O O Si Si Si O O Si O O O O O Si Si Si Si O O O Si O Si O O Si O Si O O O O O O O Si Si O O Si O Si Si O O Si O O O O O Si Hf Hf O Hf Hf O O O Hf O Hf O O O O O O O O O O O Hf Hf O O O O O O O O O O O Hf O O O Hf O Hf Hf O Hf O O Hf O Hf Hf O O Hf O O Hf O O Hf Hf O Hf O O O Hf O Hf O O Hf O O O O Dy O O O O Nb O Nb O O O O Dy Nb Dy O Nb O Dy O", "tags": "010010000000111110100001100110100011110101010110101010110010011000011110111212122212222222211122112221121221121212111212122211122111212111121221111111111111111111111111", "positions_angstrom": [[1.001, 0.464, 6.037], [0.534, 9.267, 10.006], [0.733, 9.462, 5.411], [10.414, 1.648, 5.696], [4.629, 1.052, 12.234], [9.079, 9.995, 8.375], [3.467, 5.588, 7.25], [7.79, 6.24, 5.049], [2.524, 7.428, 5.424], [0.857, 7.606, 7.362], [3.625, 1.691, 6.501], [9.263, 5.832, 5.632], [9.135, 2.546, 12.404], [9.305, 0.884, 13.019], [7.933, 0.582, 12.067], [6.476, 2.902, 11.913], [8.102, 6.765, 11.011], [1.061, 4.887, 7.599], [0.744, 7.193, 12.89], [0.24, 6.236, 7.992], [2.949, 3.075, 6.988], [9.174, 3.035, 7.729], [0.988, 7.881, 5.76], [9.165, 5.707, 10.463], [2.659, 4.1, 10.931], [4.939, 6.402, 5.101], [7.831, 2.153, 5.671], [1.038, 1.542, 11.087], [10.382, 6.327, 9.558], [4.55, 7.909, 7.181], [4.969, 2.025, 9.845], [6.599, 3.22, 7.729], [0.977, 0.293, 7.643], [2.572, 4.368, 7.862], [7.857, 2.135, 11.502], [0.064, 10.381, 8.952], [0.863, 5.688, 12.421], [7.447, 9.086, 10.216], [10.41, 6.859, 5.04], [6.018, 7.904, 12.074], [3.802, 6.824, 6.216], [7.886, 2.256, 9.886], [9.294, 2.764, 6.105], [8.256, 4.717, 9.552], [5.089, 1.95, 5.833], [6.807, 7.694, 10.72], [2.978, 4.115, 9.369], [7.906, 3.385, 8.706], [1.457, 3.069, 11.24], [3.947, 0.714, 7.734], [10.386, 1.631, 20.073], [9.305, 6.053, 7.256], [0.089, 1.302, 9.816], [6.349, 5.993, 7.211], [2.116, 5.544, 11.364], [5.028, 2.418, 11.43], [7.565, 9.588, 8.705], [6.233, 4.165, 5.274], [2.366, 0.603, 10.978], [6.339, 5.727, 5.604], [6.504, 0.295, 8.479], [4.99, 0.626, 8.986], [3.755, 10.394, 11.476], [2.498, 0.951, 5.589], [7.126, 8.416, 7.686], [6.422, 2.822, 6.142], [9.533, 4.225, 5.38], [9.967, 5.149, 11.774], [5.83, 7.124, 9.524], [3.986, 3.629, 11.727], [4.506, 9.994, 10.075], [5.906, 7.376, 7.916], [1.71, 2.844, 19.75], [8.617, 2.796, 19.834], [2.717, 9.52, 16.22], [8.642, 7.046, 23.532], [5.083, 8.235, 19.767], [1.638, 8.3, 21.947], [3.37, 9.409, 20.299], [1.641, 0.326, 22.142], [3.391, 9.712, 22.431], [5.141, 8.3, 21.949], [8.835, 9.449, 15.287], [10.394, 5.896, 23.955], [3.391, 3.09, 23.902], [8.641, 5.574, 22.146], [10.391, 8.336, 23.904], [5.139, 3.05, 21.946], [6.887, 3.088, 23.902], [6.89, 8.339, 23.907], [3.392, 0.649, 23.956], [4.114, 1.803, 16.7], [3.357, 4.088, 20.293], [8.713, 9.542, 18.477], [3.391, 4.461, 22.431], [10.391, 9.711, 22.434], [0.413, 0.863, 12.438], [5.207, 6.853, 18.246], [10.392, 3.088, 23.9], [6.89, 0.649, 23.96], [1.641, 3.051, 21.946], [10.316, 6.912, 20.112], [3.301, 6.94, 19.958], [3.392, 5.899, 23.958], [6.85, 9.428, 20.193], [8.64, 8.301, 21.949], [5.143, 0.325, 22.142], [8.562, 8.056, 19.848], [6.607, 2.252, 17.519], [5.14, 5.575, 22.143], [1.48, 4.843, 13.722], [6.89, 9.711, 22.436], [1.286, 7.008, 18.042], [1.642, 7.046, 23.529], [5.177, 2.801, 19.918], [8.586, 6.67, 18.019], [7.019, 0.217, 18.305], [8.64, 0.324, 22.147], [5.112, 9.884, 18.257], [5.142, 1.796, 23.53], [6.901, 1.6, 19.922], [8.641, 1.797, 23.531], [5.14, 7.046, 23.532], [6.889, 5.9, 23.956], [1.458, 4.291, 18.339], [10.293, 5.453, 18.735], [10.426, 9.518, 20.272], [10.392, 0.649, 23.956], [1.642, 1.798, 23.529], [3.703, 4.487, 16.048], [8.985, 1.556, 18.024], [3.31, 0.357, 17.816], [6.89, 4.462, 22.431], [6.915, 6.928, 20.075], [10.392, 4.462, 22.43], [10.394, 4.158, 20.323], [7.463, 0.056, 16.333], [7.36, 8.036, 14.935], [1.689, 8.094, 19.926], [1.644, 5.576, 22.139], [8.257, 2.356, 16.046], [3.387, 8.34, 23.901], [8.64, 3.05, 21.947], [6.788, 5.503, 18.603], [10.081, 7.765, 15.732], [3.371, 9.234, 12.519], [9.067, 1.171, 14.646], [3.582, 1.653, 19.482], [8.357, 6.108, 15.743], [10.458, 10.038, 16.636], [2.234, 6.945, 15.71], [1.464, 1.413, 18.173], [4.309, 6.395, 13.917], [2.916, 5.591, 14.737], [9.103, 4.066, 15.727], [5.368, 3.276, 16.432], [5.083, 4.119, 18.381], [6.574, 5.04, 16.568], [6.857, 4.175, 20.289], [6.473, 2.817, 15.055], [5.292, 8.316, 13.862], [1.199, 8.466, 16.639], [3.347, 5.531, 18.333], [9.567, 9.682, 13.422], [10.42, 0.261, 18.667], [1.574, 9.462, 18.403], [0.956, 9.115, 12.092], [8.634, 4.249, 18.476]]}, "structure_after_r2SCAN": {"cell_angstrom": [10.5, 10.5, 29.0], "elements": "Si O O O O O O O O O Si Si O Si O O O O O Si O O Si Si Si O O Si O O O O O Si Si Si Si O O O Si O Si O O Si O Si O O O O O O O Si Si O O Si O Si Si O O Si O O O O O Si Hf Hf O Hf Hf O O O Hf O Hf O O O O O O O O O O O Hf Hf O O O O O O O O O O O Hf O O O Hf O Hf Hf O Hf O O Hf O Hf Hf O O Hf O O Hf O O Hf Hf O Hf O O O Hf O Hf O O Hf O O O O Dy O O O O Nb O Nb O O O O Dy Nb Dy O Nb O Dy O", "tags": "010010000000111110100001100110100011110101010110101010110010011000011110111212122212222222211122112221121221121212111212122211122111212111121221111111111111111111111111", "positions_angstrom": [[1.001, 0.464, 6.037], [0.513, 9.297, 10.041], [0.733, 9.462, 5.411], [10.414, 1.648, 5.696], [4.551, 1.0, 12.223], [9.079, 9.995, 8.375], [3.467, 5.588, 7.25], [7.79, 6.24, 5.049], [2.524, 7.428, 5.424], [0.857, 7.606, 7.362], [3.625, 1.691, 6.501], [9.263, 5.832, 5.632], [9.032, 2.558, 12.425], [9.144, 0.89, 13.017], [7.836, 0.589, 11.995], [6.388, 2.9, 11.922], [8.021, 6.787, 11.015], [1.061, 4.887, 7.599], [0.903, 7.122, 13.066], [0.24, 6.236, 7.992], [2.949, 3.075, 6.988], [9.174, 3.035, 7.729], [0.988, 7.881, 5.76], [9.091, 5.76, 10.421], [2.56, 4.071, 10.935], [4.939, 6.402, 5.101], [7.831, 2.153, 5.671], [0.908, 1.57, 11.09], [10.339, 6.367, 9.552], [4.55, 7.909, 7.181], [4.95, 2.005, 9.854], [6.599, 3.22, 7.729], [0.977, 0.293, 7.643], [2.572, 4.368, 7.862], [7.774, 2.155, 11.492], [0.052, 10.394, 8.949], [0.768, 5.646, 12.418], [7.395, 9.09, 10.215], [10.41, 6.859, 5.04], [5.869, 7.902, 12.03], [3.802, 6.824, 6.216], [7.856, 2.284, 9.891], [9.294, 2.764, 6.105], [8.218, 4.743, 9.524], [5.089, 1.95, 5.833], [6.721, 7.71, 10.713], [2.923, 4.1, 9.384], [7.906, 3.385, 8.706], [1.297, 3.108, 11.236], [3.947, 0.714, 7.734], [9.571, 1.666, 20.015], [9.305, 6.053, 7.256], [0.0, 1.315, 9.796], [6.349, 5.993, 7.211], [2.041, 5.521, 11.39], [4.949, 2.388, 11.439], [7.565, 9.588, 8.705], [6.233, 4.165, 5.274], [2.285, 0.723, 10.932], [6.339, 5.727, 5.604], [6.504, 0.295, 8.479], [4.984, 0.617, 8.979], [3.618, 10.431, 11.396], [2.498, 0.951, 5.589], [7.126, 8.416, 7.686], [6.422, 2.822, 6.142], [9.533, 4.225, 5.38], [9.863, 5.237, 11.757], [5.782, 7.119, 9.512], [3.863, 3.553, 11.737], [4.418, 9.992, 10.044], [5.906, 7.376, 7.916], [0.887, 2.893, 19.662], [7.786, 2.833, 19.75], [1.858, 9.69, 16.086], [7.799, 7.059, 23.467], [4.254, 8.304, 19.688], [0.795, 8.313, 21.882], [2.556, 9.423, 20.268], [0.799, 0.339, 22.077], [2.548, 9.725, 22.366], [4.298, 8.313, 21.884], [8.278, 9.53, 15.187], [9.551, 5.909, 23.89], [2.548, 3.102, 23.837], [7.798, 5.587, 22.08], [9.548, 8.349, 23.839], [4.296, 3.063, 21.881], [6.044, 3.101, 23.836], [6.048, 8.352, 23.842], [2.549, 0.662, 23.891], [3.399, 1.915, 16.552], [2.541, 4.118, 20.22], [7.873, 9.64, 18.45], [2.548, 4.474, 22.366], [9.548, 9.724, 22.368], [0.275, 0.851, 12.429], [4.42, 6.93, 18.162], [9.549, 3.101, 23.835], [6.047, 0.662, 23.895], [0.799, 3.064, 21.881], [9.469, 6.942, 20.099], [2.486, 6.966, 19.829], [2.549, 5.912, 23.893], [6.0, 9.466, 20.123], [7.797, 8.314, 21.884], [4.3, 0.338, 22.076], [7.728, 8.104, 19.779], [5.921, 2.317, 17.338], [4.297, 5.588, 22.077], [1.194, 4.718, 13.711], [6.048, 9.724, 22.37], [0.405, 7.066, 18.031], [0.8, 7.059, 23.464], [4.318, 2.879, 19.848], [7.791, 6.755, 17.958], [6.205, 0.291, 18.142], [7.797, 0.337, 22.081], [4.285, 9.981, 18.135], [4.299, 1.809, 23.464], [6.05, 1.661, 19.748], [7.798, 1.81, 23.466], [4.298, 7.059, 23.466], [6.046, 5.912, 23.89], [0.648, 4.353, 18.281], [9.482, 5.506, 18.712], [9.621, 9.544, 20.192], [9.549, 0.662, 23.891], [0.799, 1.811, 23.464], [3.102, 4.62, 15.924], [8.221, 1.626, 17.948], [2.521, 0.51, 17.621], [6.047, 4.475, 22.366], [6.103, 6.962, 20.022], [9.549, 4.475, 22.365], [9.578, 4.177, 20.258], [6.808, 0.123, 16.18], [6.847, 8.102, 14.848], [0.881, 8.122, 19.867], [0.801, 5.589, 22.074], [7.584, 2.363, 15.909], [2.544, 8.352, 23.836], [7.797, 3.063, 21.882], [5.965, 5.558, 18.55], [9.468, 7.79, 15.648], [3.148, 9.276, 12.42], [8.592, 1.179, 14.586], [2.758, 1.711, 19.35], [7.65, 6.158, 15.742], [9.667, 10.048, 16.66], [1.759, 7.009, 15.969], [0.641, 1.474, 18.073], [3.856, 6.576, 13.952], [2.39, 5.835, 14.699], [8.397, 4.103, 15.727], [4.706, 3.368, 16.283], [4.3, 4.163, 18.274], [5.848, 5.118, 16.497], [6.01, 4.21, 20.232], [5.822, 2.907, 14.904], [4.927, 8.4, 13.717], [0.494, 8.495, 16.615], [2.546, 5.605, 18.157], [9.4, 9.708, 13.463], [9.628, 0.294, 18.611], [0.842, 9.516, 18.355], [0.799, 9.1, 12.137], [7.805, 4.333, 18.456]]}, "notes_on_the_results": {"known_limit": "Where our DFT code holds a lanthanide's 4f shell in the core, it uses pslibrary's PAW files with an added f projector. That projector was set by agreement with VASP, so a repeat in VASP isn't wholly independent. "}, "run_times": ["melt and quench of 2 cells with the learned potential PET-MAD, 64 runs (168 atoms): 1,987 to 5,715 s each on 4 vCPUs (AMD EPYC, Intel Xeon).", "r²SCAN relaxation in our DFT code, 127 runs (168 atoms): 121 to 622 s each on 16 vCPUs (AMD EPYC, Intel Xeon).", "HSE06 single point in our DFT code, 4 runs (168 atoms): 424 to 1,151 s each on 16 vCPUs (AMD EPYC, Intel Xeon)."]}